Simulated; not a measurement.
{"formula": "MnV2Te4", "space_group": "Fd-3m", "property": "magnetocrystalline anisotropy and orbital moments", "method": {"name": "r²SCAN with spin–orbit coupling, by second variation with a local stand-in for r²SCAN's exchange–correlation kernel in the spins' response", "program": "dft", "known_error": "We haven't tested its orbital moments against measurements."}, "notes": ["Orbital moments are means over a site's atoms, within atomic spheres, in second variation, and positive where parallel to the atom's spin.", "The finest k-mesh has 125 points, with 205 empty bands and a smearing of 0.1 eV.", "The remaining notes are on the crystal's structure and ground state.", "r²SCAN+rVV10 can give a metal moments that are too large, or that the real one lacks, and can choose the wrong order."], "caution": "The crystal's structure or ground state is in some doubt; see the notes after the results.", "values": {"anisotropy_constant_MJ_per_m3": null, "spin_magnetisation_T": 0.56, "orbital_moments_μB": {"spins along a": {"Mn": 0.03, "V": -0.061, "Te": 0.013}}}, "structure": {"origin_choice": 2, "cell": {"a": 11.468}, "sites": [["Mn", "8a", 0.125, 0.125, 0.125], ["V", "16d", 0.5, 0.5, 0.5], ["Te", "32e", 0.2582, 0.2582, 0.2582]], "relaxed_in": "r²SCAN+rVV10", "starting_structure": "a calculated one from the Open Quantum Materials Database"}, "ground_state": {"method": "r²SCAN+rVV10", "program": "dft", "energy_above_hull_meV_per_atom": 66, "magnetic_order": "ferromagnetic"}, "notes_on_the_results": {"notes": ["Spin–orbit coupling is added to the collinear state by second variation. In r²SCAN the spin moments within atomic spheres are Mn 4.18, V 2.32, Te −0.14 μB.", "The crystal and its order are cubic, so to second order in the coupling no direction is favoured. The fourth-order constant that is left isn't calculated. In a metal it is usually some hundredths of a MJ/m³, but can be much more where an atom has a large orbital moment.", "The remaining notes are on the crystal's structure and ground state.", "Another structure of this formula, one built by analogy in space group C2/m, lies 63 meV per atom below the crystal.", "The Mn and V ions lie on a symmetry axis and, by a rough count from the net moment, may have their d level partly filled. Uniform strains that split it led to no clearly lower state, but no run started from a Jahn–Teller distortion that alternates from ion to ion. So r²SCAN+rVV10 could have missed a gap that needs such a distortion, or an order of the orbitals or charges."]}, "run_times": {"this_property": ["r²SCAN single point with force-theorem magnetic anisotropy (14 atoms, 5×5×5 k-mesh, spin-polarised): 22 s on 16 vCPUs (AMD EPYC)."]}}